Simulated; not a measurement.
{"material": "amorphous SiO₂/largely crystalline HfO₂ with an oxide layer of 50% La and 50% Lu, at 10.9×10¹⁴ cations/cm²", "family": "thinner and thicker dipole layers between amorphous silica and largely crystalline hafnia", "design": {"dopant": "La", "codopant": "Lu", "share": 50, "cations": 12}, "added_cations_1e14_per_cm2": {"La": 5.44, "Lu": 5.44}, "method": "Learned potentials made this structure. NEP89 quenched the two films, and PET-MAD relaxed them, and then, with every mass set to 25 u, melted the middle of the stack at 5000 K, held it at 3200 K for 4.5 ps, cooled it to 1400 K in 9 ps and then to 100 K, and relaxed it. r²SCAN at 500 eV (PAW, Γ point, dipole correction) then relaxed it for up to 12 steps, towards 0.12 eV/Å. Atoms tagged 0 stayed where the potentials put them, and those tagged 2 moved as one body. The undoped stacks' and crystalline oxides' values were calculated beforehand in the DFT code, with the same PAW files. A threshold shift is the vacuum step of a blank, which is the same stack with a layer of HfO₂, less this stack's. The blank's layer has as many cations as this one. What HSE06 adds to the blank is taken from a blank with eight. No cell was tested for whether bonds still join the silica to the hafnia.", "check_against_measurements": "At this dose the method failed its check. With La, Al and Y, mean shifts from the blank were 0.37 V off, where predicting no shift gives 0.29, though the three came out in the measured order. From the stack with no layer, which wasn't the check's zero, they were 0.20 V off. The measured values were interpolated or scaled from other doses, and the other elements and quantities are unchecked at this one. Measured with La alone, in other stacks: −55 mV for each 10¹⁴/cm² (Suarez-Segovia et al., IEEE Electron Device Letters), and −0.35 V from a cap of unknown dose (Sato et al., VLSI Symposium 2008). No measured shift was compared for Lu.", "limits": "There is no silicon channel, gate metal or fixed charge, and the layer was put at the interface by hand. The potentials have no explicit long-range electrostatics. PET-MAD's energies favour large dipoles more than r²SCAN's do, so it probably exaggerates differences between layers. The slab's free faces can set its gap. The melt's height is fixed by an assumed volume for each oxide, which the added thickness mostly repeats.", "note": "This is one small glass. Its step scatters from glass to glass by 0.6 to 1.2 V, depending on the layer, so only the mean of many is a prediction. A state's shares are as the DFT code divides it among the atoms, and another division would give other shares.", "zero_of_the_shifts": "The blank only adds HfO₂ to HfO₂, which should shift nothing, yet its vacuum step lies 0.41 ± 0.05 V from that of the stack with no layer, for an unknown cause. So the zero of these shifts is unsure by about that much, and those from the blank were mostly more negative than the measured ones.", "threshold_shift_of_all_cells_V": {"mean": -0.626, "standard_error": 0.07, "cells": 127, "mean_from_the_stack_with_no_layer": -0.213}, "r2SCAN": {"vacuum_step_hafnia_less_silica_eV": 0.095, "slab_gap_eV": 3.573, "highest_filled_state_shares": {"O": 0.87, "Si": 0.0, "Hf": 0.01, "La": 0.04, "Lu": 0.07}, "lowest_empty_state_shares": {"O": 0.65, "Si": 0.32, "Hf": 0.0, "La": 0.01, "Lu": 0.02}, "threshold_shift_V": -1.163, "largest_force_left_eV_per_angstrom": 0.087, "dopants": {"La": {"effective_coordination_number": 6.12, "oxygen_bond_angstrom": 2.459, "share_of_its_oxygens_on_Si": 0.32, "share_of_its_oxygens_on_Hf": 0.43}, "Lu": {"effective_coordination_number": 4.71, "oxygen_bond_angstrom": 2.184, "share_of_its_oxygens_on_Si": 0.46, "share_of_its_oxygens_on_Hf": 0.27}}, "Si_O_Si_bridges": 41, "oxygens_on_one_Si": 13, "O_O_bonds": 0}, "structure_from_the_learned_potentials": {"cell_angstrom": [10.5, 10.5, 30.0], "elements": "O O Si O Si O Si O O O O Si O Si O O Si O O O O O O Si O O O O Si O O O Si Si Si O O Si O O Si O Si O O Si Si O O Si O Si Si O Si Si O O O O O O O O O O O Si O O Si Si Hf O O Hf O Hf Hf O O O O O O Hf O Hf O O O O O Hf Hf O Hf Hf O O Hf Hf O O Hf Hf Hf O O Hf O Hf O O O O O O Hf Hf O O O Hf O Hf O O O O O O O O O O O O Hf O O O Hf Hf La O La Lu O O O La Lu O O O O O O O La O Lu O O La O O La O O Lu Lu Lu", "tags": "111000110001001010101111110011110111101001001100010100001011100110110101222222112212222211212222122111211211212111222212121211211121111121121121111111111111111111111111111111", "positions_angstrom": [[6.573, 0.61, 14.932], [3.546, 5.57, 9.933], [0.974, 7.398, 11.18], [10.055, 2.446, 8.832], [4.059, 4.326, 5.882], [10.076, 6.903, 7.674], [4.681, 5.285, 11.103], [7.938, 0.006, 12.68], [9.13, 8.247, 5.795], [6.52, 6.773, 7.637], [8.006, 0.011, 5.727], [5.826, 7.986, 11.511], [5.602, 4.932, 5.816], [1.937, 6.441, 5.574], [1.314, 7.461, 9.608], [5.473, 0.71, 6.464], [10.229, 4.831, 11.783], [7.048, 4.171, 7.869], [9.113, 10.224, 15.14], [9.766, 10.467, 7.58], [8.948, 0.684, 10.239], [7.386, 7.449, 11.915], [4.32, 0.612, 10.16], [3.415, 1.577, 9.33], [4.065, 3.124, 9.35], [0.97, 5.862, 11.741], [3.003, 5.303, 5.036], [2.064, 6.485, 7.199], [9.075, 0.984, 11.907], [4.566, 8.364, 16.748], [1.552, 4.126, 8.977], [6.027, 5.053, 10.135], [3.913, 1.186, 6.308], [8.622, 7.147, 10.889], [6.457, 3.728, 9.348], [5.447, 9.337, 12.251], [9.777, 4.525, 13.325], [9.46, 9.825, 6.09], [6.606, 2.438, 10.178], [7.665, 1.368, 7.922], [1.809, 9.397, 5.832], [8.202, 7.654, 9.429], [6.841, 5.403, 6.814], [6.835, 9.361, 7.84], [9.943, 7.938, 11.378], [0.804, 2.901, 9.721], [6.793, 7.977, 8.696], [0.389, 10.054, 5.306], [3.007, 0.001, 5.599], [7.756, 10.14, 14.335], [3.948, 2.685, 5.59], [3.138, 4.42, 8.89], [1.074, 7.456, 8.035], [0.328, 6.162, 5.269], [9.141, 1.09, 8.596], [9.542, 6.713, 6.147], [3.504, 7.4, 14.181], [3.537, 4.511, 7.363], [1.916, 1.757, 10.012], [8.744, 2.884, 15.154], [0.259, 3.441, 11.152], [3.166, 1.264, 7.754], [1.465, 8.93, 7.394], [0.053, 0.849, 12.473], [5.728, 8.129, 9.89], [2.218, 7.992, 5.07], [0.807, 7.602, 14.409], [8.426, 3.473, 13.704], [8.254, 5.712, 6.034], [2.028, 8.206, 12.05], [6.946, 0.243, 6.97], [2.159, 8.112, 13.691], [9.858, 8.93, 24.527], [2.855, 2.433, 22.958], [8.104, 4.837, 24.953], [8.107, 1.023, 23.438], [9.853, 2.435, 22.955], [4.606, 1.023, 23.441], [4.65, 5.247, 19.711], [8.164, 1.31, 21.113], [2.855, 7.681, 22.941], [1.106, 10.075, 24.959], [10.222, 1.465, 19.1], [8.11, 10.079, 24.959], [9.857, 5.154, 23.139], [6.357, 8.932, 24.531], [6.355, 10.408, 23.149], [1.108, 6.269, 23.421], [6.337, 4.151, 19.303], [9.432, 3.956, 19.128], [4.603, 10.078, 24.964], [1.725, 6.553, 16.92], [9.862, 7.681, 22.939], [2.857, 3.686, 24.539], [6.356, 3.69, 24.534], [8.104, 2.393, 24.91], [2.808, 2.678, 20.802], [9.855, 3.687, 24.537], [9.858, 10.408, 23.143], [6.358, 6.654, 19.234], [4.652, 0.143, 19.427], [8.042, 5.25, 19.79], [4.608, 2.391, 24.915], [1.105, 3.767, 20.806], [6.385, 8.04, 20.824], [1.106, 1.022, 23.437], [9.89, 2.691, 20.761], [1.152, 6.616, 21.203], [1.106, 7.633, 24.897], [9.82, 7.966, 20.789], [1.107, 4.831, 24.955], [2.822, 8.059, 17.576], [2.768, 1.353, 19.237], [4.687, 9.103, 20.977], [6.356, 5.154, 23.133], [8.109, 7.639, 24.892], [6.352, 2.434, 22.954], [2.858, 5.151, 23.141], [2.874, 7.929, 20.885], [8.107, 6.272, 23.419], [2.98, 9.299, 19.263], [4.608, 4.836, 24.955], [8.046, 6.56, 21.343], [2.856, 8.93, 24.529], [1.115, 1.25, 21.276], [8.142, 0.149, 19.407], [1.102, 2.388, 24.912], [4.604, 6.532, 21.3], [8.074, 9.093, 21.027], [4.586, 1.293, 21.211], [6.358, 7.684, 22.94], [9.126, 6.304, 15.737], [8.077, 3.829, 21.234], [3.166, 4.017, 19.026], [9.787, 9.438, 19.253], [4.158, 1.181, 13.26], [4.61, 7.638, 24.892], [1.047, 1.316, 15.748], [6.336, 2.711, 20.859], [2.856, 10.406, 23.145], [9.49, 6.673, 19.254], [1.123, 9.08, 20.96], [4.607, 6.27, 23.42], [1.117, 10.456, 19.486], [4.555, 4.889, 14.465], [0.706, 3.911, 16.999], [6.815, 7.765, 17.095], [5.582, 1.006, 11.747], [4.347, 4.158, 12.156], [6.158, 6.297, 15.588], [4.924, 3.3, 16.186], [0.968, 5.298, 18.938], [7.746, 6.482, 14.266], [3.187, 6.764, 19.172], [4.561, 0.65, 17.351], [7.113, 8.64, 14.568], [6.45, 9.404, 19.052], [2.259, 9.712, 14.182], [8.163, 0.978, 17.546], [8.408, 2.442, 12.415], [4.644, 9.629, 14.624], [1.364, 9.48, 17.425], [0.539, 9.687, 15.51], [2.358, 3.914, 14.694], [6.263, 1.482, 19.254], [1.955, 1.835, 13.446], [8.993, 5.545, 10.973], [4.575, 3.834, 21.151], [2.876, 2.609, 16.948], [7.166, 4.472, 13.651], [4.95, 6.68, 11.911], [9.858, 2.219, 16.851], [6.268, 1.74, 16.812], [0.598, 5.512, 15.443]]}, "structure_after_r2SCAN": {"cell_angstrom": [10.5, 10.5, 30.0], "elements": "O O Si O Si O Si O O O O Si O Si O O Si O O O O O O Si O O O O Si O O O Si Si Si O O Si O O Si O Si O O Si Si O O Si O Si Si O Si Si O O O O O O O O O O O Si O O Si Si Hf O O Hf O Hf Hf O O O O O O Hf O Hf O O O O O Hf Hf O Hf Hf O O Hf Hf O O Hf Hf Hf O O Hf O Hf O O O O O O Hf Hf O O O Hf O Hf O O O O O O O O O O O O Hf O O O Hf Hf La O La Lu O O O La Lu O O O O O O O La O Lu O O La O O La O O Lu Lu Lu", "tags": "111000110001001010101111110011110111101001001100010100001011100110110101222222112212222211212222122111211211212111222212121211211121111121121121111111111111111111111111111111", "positions_angstrom": [[6.612, 0.711, 14.451], [3.564, 5.661, 9.845], [1.002, 7.377, 11.167], [10.055, 2.446, 8.832], [4.059, 4.326, 5.882], [10.076, 6.903, 7.674], [4.668, 5.348, 11.031], [8.013, -0.169, 12.44], [9.13, 8.247, 5.795], [6.52, 6.773, 7.637], [8.006, 0.011, 5.727], [5.82, 8.03, 11.48], [5.602, 4.932, 5.816], [1.937, 6.441, 5.574], [1.3, 7.391, 9.59], [5.473, 0.71, 6.464], [10.192, 4.831, 11.725], [7.048, 4.171, 7.869], [9.049, 10.148, 14.942], [9.766, 10.467, 7.58], [8.986, 0.631, 10.175], [7.398, 7.491, 11.819], [4.39, 0.677, 10.163], [3.454, 1.602, 9.33], [4.064, 3.157, 9.336], [0.939, 5.854, 11.776], [3.003, 5.303, 5.036], [2.064, 6.485, 7.199], [9.116, 0.901, 11.824], [4.744, 8.372, 16.574], [1.556, 4.146, 8.965], [6.033, 5.096, 10.104], [3.913, 1.186, 6.308], [8.661, 7.203, 10.827], [6.48, 3.763, 9.356], [5.433, 9.385, 12.186], [9.664, 4.465, 13.222], [9.46, 9.825, 6.09], [6.656, 2.472, 10.167], [7.665, 1.368, 7.922], [1.809, 9.397, 5.832], [8.233, 7.71, 9.376], [6.841, 5.403, 6.814], [6.835, 9.361, 7.84], [9.983, 7.964, 11.348], [0.817, 2.909, 9.689], [6.793, 7.977, 8.696], [0.389, 10.054, 5.306], [3.007, 0.001, 5.599], [7.738, 10.082, 14.076], [3.948, 2.685, 5.59], [3.14, 4.451, 8.884], [1.074, 7.456, 8.035], [0.328, 6.162, 5.269], [9.141, 1.09, 8.596], [9.542, 6.713, 6.147], [3.521, 7.516, 14.184], [3.537, 4.511, 7.363], [1.945, 1.786, 10.015], [8.393, 2.937, 15.053], [0.252, 3.445, 11.114], [3.166, 1.264, 7.754], [1.465, 8.93, 7.394], [0.082, 0.8, 12.401], [5.707, 8.11, 9.859], [2.218, 7.992, 5.07], [0.845, 7.756, 14.132], [8.274, 3.445, 13.539], [8.254, 5.712, 6.034], [2.192, 8.143, 11.877], [6.946, 0.243, 6.97], [2.255, 8.231, 13.517], [9.917, 8.913, 24.025], [2.913, 2.416, 22.456], [8.162, 4.82, 24.452], [8.166, 1.006, 22.937], [9.911, 2.418, 22.453], [4.664, 1.006, 22.94], [4.708, 5.233, 19.231], [8.211, 1.303, 20.631], [2.914, 7.664, 22.44], [1.165, 10.058, 24.457], [10.309, 1.453, 18.632], [8.168, 10.062, 24.458], [9.915, 5.136, 22.637], [6.416, 8.915, 24.029], [6.414, 10.391, 22.648], [1.167, 6.252, 22.92], [6.395, 4.12, 18.805], [9.452, 3.881, 18.598], [4.662, 10.061, 24.462], [1.858, 6.496, 16.505], [9.92, 7.664, 22.437], [2.916, 3.669, 24.038], [6.414, 3.672, 24.033], [8.163, 2.376, 24.409], [2.866, 2.653, 20.312], [9.913, 3.67, 24.035], [9.916, 10.39, 22.641], [6.428, 6.62, 18.791], [4.717, 0.108, 18.921], [8.092, 5.212, 19.306], [4.666, 2.374, 24.413], [1.148, 3.744, 20.338], [6.447, 8.024, 20.356], [1.165, 1.005, 22.935], [9.954, 2.669, 20.289], [1.193, 6.608, 20.707], [1.165, 7.616, 24.396], [9.863, 7.951, 20.296], [1.165, 4.814, 24.453], [2.919, 8.03, 17.12], [2.843, 1.333, 18.727], [4.753, 9.096, 20.474], [6.415, 5.137, 22.632], [8.168, 7.622, 24.391], [6.41, 2.417, 22.453], [2.917, 5.134, 22.639], [2.933, 7.93, 20.403], [8.166, 6.255, 22.918], [3.026, 9.292, 18.8], [4.666, 4.818, 24.454], [8.117, 6.538, 20.849], [2.915, 8.913, 24.028], [1.187, 1.229, 20.777], [8.196, 0.14, 18.952], [1.161, 2.371, 24.41], [4.671, 6.522, 20.811], [8.144, 9.078, 20.568], [4.63, 1.269, 20.708], [6.417, 7.667, 22.439], [9.131, 6.406, 15.405], [8.14, 3.82, 20.752], [3.195, 4.007, 18.59], [9.827, 9.42, 18.743], [4.188, 1.38, 13.166], [4.668, 7.621, 24.391], [0.992, 1.484, 15.406], [6.382, 2.697, 20.371], [2.915, 10.389, 22.644], [9.498, 6.667, 18.741], [1.162, 9.061, 20.455], [4.665, 6.253, 22.918], [1.178, 10.421, 18.974], [4.498, 5.043, 14.271], [0.725, 4.024, 16.579], [7.14, 7.737, 16.781], [5.691, 1.06, 11.79], [4.237, 4.203, 12.012], [6.246, 6.25, 15.377], [4.9, 3.434, 15.892], [1.036, 5.323, 18.527], [7.713, 6.447, 13.971], [3.243, 6.75, 18.722], [4.675, 0.674, 16.777], [7.032, 8.637, 14.375], [6.546, 9.401, 18.604], [2.364, 9.84, 13.871], [8.186, 1.029, 17.156], [8.366, 2.315, 12.345], [4.663, 9.786, 14.641], [1.477, 9.492, 16.941], [0.561, 9.895, 15.099], [2.297, 4.06, 14.318], [6.274, 1.481, 18.769], [2.037, 2.042, 13.095], [9.012, 5.589, 10.878], [4.64, 3.826, 20.668], [2.872, 2.643, 16.564], [7.061, 4.462, 13.296], [4.977, 6.699, 11.904], [9.843, 2.393, 16.618], [6.38, 1.925, 16.37], [0.643, 5.593, 15.065]]}, "run_times": ["melt and quench of 2 cells with the learned potential PET-MAD, 64 runs (174 atoms): 2,757 to 5,370 s each on 4 vCPUs (AMD EPYC, Intel Xeon).", "r²SCAN relaxation, 128 runs (174 atoms): 119 to 1,285 s each on 16 vCPUs (AMD EPYC, Intel Xeon).", "HSE06 single point, 3 runs (174 atoms): 583 to 1,109 s each on 16 vCPUs (AMD EPYC, Intel Xeon)."]}